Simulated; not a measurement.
{"formula": "BN", "crystal": "cubic BN", "space_group": "F-43m", "property": "how much a point defect lowers the lattice thermal conductivity", "of": {"defect": "a vacancy on N's site", "site": "4c (0.25, 0.25, 0.25)", "charge": 1, "unpaired_electrons": 0, "masses_amu": {"N": 14.0}, "1e20_per_cm3_as_percent_of_the_atoms": 0.059}, "series": ["Defects on N's site in cubic BN, at a charge of +1, as scatterers of heat", "A vacancy on N's site in cubic BN, at each charge, as a scatterer of heat", "A vacancy on N's site in different crystals, at a charge of +1, as a scatterer of heat"], "method": {"programs": "VASP 6.6.1 for the forces, phono3py 4.13 for three-phonon scattering and the Boltzmann equation, FourPhonon 1.3 for four-phonon scattering, and our own scripts for the sum over the three lowest branches, isotope scattering (by Tamura's formula), relaxations, force constants and T-matrix", "steps": ["The defect was relaxed in r²SCAN from only 3 starting structures, which ended within 0.01 eV of each other, and the lowest was kept, so a lower structure may have been missed. Its charge and spin were chosen to give a closed shell, and we haven't checked that this charge is the stable one at any Fermi level.", "It was relaxed in r²SCAN in supercells of 64 and 216 sites, and from r²SCAN's structure in HSE06 and in PBEsol in 64, each at that method's own lattice constants, in a uniform background charge. Since one k-point can distort a defect in the small supercell, r²SCAN relaxed it there with 4 symmetric ones, and the force that one alone then leaves was taken out of the other two methods' relaxations. Its distances and stretching constants are given for the large supercell in r²SCAN, and for the small one in the other two.", "In each of those, force constants were calculated for the first neighbours of the vacant site, and for any far-moved or spin-bearing atoms and their neighbours, by moves of ±0.02 Å, with symmetry used for equivalent atoms. In r²SCAN's small supercell that was done for the nearest 16 atoms, out to about the second neighbours, and every method takes the outer ones' part from there. HSE06 and PBEsol take the change from the small supercell to the large one from r²SCAN. Further out, to about 7 Å, the change in the force constants comes from the defect's strain and the pure crystal's third-order constants.", "Each phonon's rate of scattering is the T-matrix's, which holds to all orders for one defect in an endless crystal (after Mingo and others, 2010). It's averaged over the defect's orientations, multiplied by the concentration, and added to the phonon's other rates. A rate that is given for a frequency is a weighted mean over the phonons within about 12% of it, each scaled to it as the fourth power (or within about 20% and as the square, for the pure crystal's). So near a sharp resonance it can be far from the rate at that very frequency. Mass and bonds interfere, so their separate parts don't add up to the whole. A resonance here is a frequency at which one scattering channel's phase shift rises through an odd multiple of π/2, where that channel scatters as strongly as it can. It may be sharp or very broad, and is counted only if the shift goes on by at least 0.1π before it falls back. The shifts are found with the crystal's spectrum smoothed over about 0.2% of its highest frequency, so a resonance that needs a sharper feature of that spectrum, such as a flat band's edge, isn't counted. In 200 tests on coarser grids of frequencies and wavevectors, 96% gave the same result within 3%. In the others the lowest resonance moved by up to 60%, or was found on only one grid.", "The pure crystal was relaxed in each method, at 0 K and with no thermal expansion. HSE06's was relaxed in r²SCAN with the hybrid's change in the forces and stress added, as found in a supercell of 64 atoms.", "Its harmonic force constants come from moving each atom by ±0.02 Å, in r²SCAN in a supercell of 216 atoms. HSE06's and PBEsol's are those, plus the method's own difference from r²SCAN in 64 atoms. Each supercell has one k-point, away from Γ, and a cutoff of 420 eV. The dipoles' long-range part has VASP's Born charges in PBEsol, and the electronic permittivity in r²SCAN from our DFT code. It's multiplied by 0.97 in HSE06 and 0.83 in PBEsol, as fitted to their distant force constants.", "Its third- and fourth-order constants were fitted to the forces in small, randomly shaken supercells, in r²SCAN and in PBEsol. HSE06 has no fit of its own. It takes r²SCAN's, with the third order multiplied by 1.06, the ratio of the two methods' cubic forces in one shaken supercell.", "The conductivity is the lattice's alone, with three-phonon, four-phonon and natural isotope scattering, and is a mean over directions unless one is named. Relaxation times were summed over a mesh of 29,791 wavevectors, except in the three lowest branches, which our own script summed over 6,000 distinct ones that crowd towards Γ. There the three- and four-phonon rates are interpolated, with the three-phonon ones near Γ calculated on meshes two and four times as fine. For longer waves than were calculated, both are taken to fall as the square of the frequency. What the full solution of the Boltzmann equation adds to the relaxation times' result was taken from a mesh of 9,261 wavevectors, and the tunnelling between branches was added."], "known_error": "This method missed our pass mark against measurements at 300 K. For 11 impurities that give few free carriers, r²SCAN's added thermal resistivity is typically off by a factor of 1.6, either way, where the mark was 1.5. The worst three are off by 2.5 to 3, and the conductivity itself typically by 22%. Of 21 pairs of their samples that differ clearly, 15 are in the right order. A twelfth impurity gave no result. It's much worse for dopants that give free carriers. For five in Si, 3C-SiC and GaN, the measured added resistivity is typically four times r²SCAN's, and can be far more, probably because the carriers' own scattering is left out. So these values aren't those of a crystal with that many free carriers. The change in the force constants is cut off beyond the nearest atoms, in every method alike. Against r²SCAN's own forces for a frozen sound wave, on ten dopants, that put the bonds' part of the scattering off by about 10% in the middle of the acoustic band, and by a typical factor of 1.5 (2.7 at worst) at the lowest frequencies tested, either way. Against published calculations of 12 defects, r²SCAN's added resistivity is within 40% for nine. For three shallow dopants it's about two to four times smaller than theirs, which we haven't explained."}, "results": {"r²SCAN": {"mean_conductivity_at_300_K_without_free_carriers_W_per_m_K": {"pure": 788, "1e17 per cm³": 786, "1e18 per cm³": 772, "1e19 per cm³": 666, "1e20 per cm³": 373, "1e21 per cm³": 147}, "defects_per_cm3_that_lower_it_by": {"a tenth": 5.7e+18, "half": 8.6e+19}, "with_1e20_defects_per_cm3": {"fall_at_300_K_percent": 53, "added_thermal_resistivity_at_300_K_m_K_per_kW": 1.4, "other_conductivities_W_per_m_K": {"at 200 K": {"pure": 1530, "with_defects": 701}, "at 400 K": {"pure": 588, "with_defects": 298}, "at 600 K": {"pure": 414, "with_defects": 241}, "with boundaries that limit free paths to 20 nm, at 300 K": {"pure": 67.5, "with_defects": 53.9}, "with boundaries that limit free paths to 100 nm, at 300 K": {"pure": 216, "with_defects": 125}, "with boundaries that limit free paths to 1000 nm, at 300 K": {"pure": 535, "with_defects": 234}}, "below_which_half_of_the_heat_is_carried_by_relaxation_times_at_300_K": {"frequency_THz": {"pure": 11}, "free_path_nm": {"pure": 270}}, "mean_scattering_rates_of_phonons_at_300_K_per_ns": {"3 THz": {"by_the_defects": 0.21, "in_the_pure_crystal": 5.4}, "4 THz": {"by_the_defects": 0.71, "in_the_pure_crystal": 9.0}, "6 THz": {"by_the_defects": 4.5, "in_the_pure_crystal": 19}, "8 THz": {"by_the_defects": 22, "in_the_pure_crystal": 27}, "12 THz": {"by_the_defects": 240, "in_the_pure_crystal": 39}, "16 THz": {"by_the_defects": 130, "in_the_pure_crystal": 69}}}, "lowest_resonance": {"frequency_THz": 12}, "the_neighbours_of_the_empty_site": [{"to": "4 B", "distance_Å": 1.66}], "N's_neighbours_in_the_pure_crystal": [{"to": "4 B", "distance_Å": 1.56, "stretching_constant_eV_per_Å2": 9.3}]}, "HSE06": {"mean_conductivity_at_300_K_without_free_carriers_W_per_m_K": {"pure": 879, "1e17 per cm³": 877, "1e18 per cm³": 859, "1e19 per cm³": 736, "1e20 per cm³": 409, "1e21 per cm³": 161}, "defects_per_cm3_that_lower_it_by": {"a tenth": 5.4e+18, "half": 8.2e+19}, "with_1e20_defects_per_cm3": {"fall_at_300_K_percent": 53, "added_thermal_resistivity_at_300_K_m_K_per_kW": 1.3, "other_conductivities_W_per_m_K": {"at 200 K": {"pure": 1720, "with_defects": 773}, "at 400 K": {"pure": 651, "with_defects": 325}, "at 600 K": {"pure": 460, "with_defects": 264}, "with boundaries that limit free paths to 20 nm, at 300 K": {"pure": 69.4, "with_defects": 55.6}, "with boundaries that limit free paths to 100 nm, at 300 K": {"pure": 226, "with_defects": 131}, "with boundaries that limit free paths to 1000 nm, at 300 K": {"pure": 579, "with_defects": 247}}, "below_which_half_of_the_heat_is_carried_by_relaxation_times_at_300_K": {"frequency_THz": {"pure": 11}, "free_path_nm": {"pure": 310}}, "mean_scattering_rates_of_phonons_at_300_K_per_ns": {"3 THz": {"by_the_defects": 0.2, "in_the_pure_crystal": 4.7}, "4 THz": {"by_the_defects": 0.68, "in_the_pure_crystal": 8.4}, "6 THz": {"by_the_defects": 4.3, "in_the_pure_crystal": 16}, "8 THz": {"by_the_defects": 21, "in_the_pure_crystal": 23}, "12 THz": {"by_the_defects": 240, "in_the_pure_crystal": 35}, "16 THz": {"by_the_defects": 130, "in_the_pure_crystal": 65}}}, "lowest_resonance": {"frequency_THz": 12}, "the_neighbours_of_the_empty_site": [{"to": "4 B", "distance_Å": 1.65}], "N's_neighbours_in_the_pure_crystal": [{"to": "4 B", "distance_Å": 1.56, "stretching_constant_eV_per_Å2": 10.5}]}, "PBEsol": {"mean_conductivity_at_300_K_without_free_carriers_W_per_m_K": {"pure": 844, "1e17 per cm³": 842, "1e18 per cm³": 827, "1e19 per cm³": 713, "1e20 per cm³": 396, "1e21 per cm³": 155}, "defects_per_cm3_that_lower_it_by": {"a tenth": 5.7e+18, "half": 8.4e+19}, "with_1e20_defects_per_cm3": {"fall_at_300_K_percent": 53, "added_thermal_resistivity_at_300_K_m_K_per_kW": 1.3, "other_conductivities_W_per_m_K": {"at 200 K": {"pure": 1640, "with_defects": 745}, "at 400 K": {"pure": 626, "with_defects": 315}, "at 600 K": {"pure": 436, "with_defects": 253}, "with boundaries that limit free paths to 20 nm, at 300 K": {"pure": 69.5, "with_defects": 55.5}, "with boundaries that limit free paths to 100 nm, at 300 K": {"pure": 225, "with_defects": 130}, "with boundaries that limit free paths to 1000 nm, at 300 K": {"pure": 566, "with_defects": 245}}, "below_which_half_of_the_heat_is_carried_by_relaxation_times_at_300_K": {"frequency_THz": {"pure": 11}, "free_path_nm": {"pure": 290}}, "mean_scattering_rates_of_phonons_at_300_K_per_ns": {"3 THz": {"by_the_defects": 0.22, "in_the_pure_crystal": 5.2}, "4 THz": {"by_the_defects": 0.72, "in_the_pure_crystal": 9.2}, "6 THz": {"by_the_defects": 4.5, "in_the_pure_crystal": 17}, "8 THz": {"by_the_defects": 21, "in_the_pure_crystal": 23}, "12 THz": {"by_the_defects": 210, "in_the_pure_crystal": 37}, "16 THz": {"by_the_defects": 130, "in_the_pure_crystal": 69}}}, "lowest_resonance": {"frequency_THz": 12}, "the_neighbours_of_the_empty_site": [{"to": "4 B", "distance_Å": 1.65}], "N's_neighbours_in_the_pure_crystal": [{"to": "4 B", "distance_Å": 1.56, "stretching_constant_eV_per_Å2": 10.0}]}}, "agreement": "At 300 K, 1e20 of these defects per cm³ lower the mean conductivity by 53% in r²SCAN, 53% in HSE06 and 53% in PBEsol. So the methods agree closely on the added resistivity, whose largest value is 1.08 times the smallest. The lowest resonance is at 12 THz in r²SCAN, 12 THz in HSE06 and 12 THz in PBEsol.", "structure": {"host": {"cell_in_Å": {"r²SCAN": {"a": 3.613}, "HSE06": {"a": 3.597}, "PBEsol": {"a": 3.607}}, "sites_in_r²SCAN": [["B", "4a", 0.0, 0.0, 0.0], ["N", "4c", 0.25, 0.25, 0.25]], "starting_structure": "a measured one from the Crystallography Open Database"}, "nearby_atoms_in_r²SCAN_in_Å_from_the_empty_site_with_x_along_a_and_y_in_the_plane_of_a_and_b": [["B", -0.96, -0.96, -0.96], ["B", 0.96, 0.96, -0.96], ["B", 0.96, -0.96, 0.96], ["B", -0.96, 0.96, 0.96], ["N", 1.79, 1.79, 0.0], ["N", -1.79, -1.79, 0.0], ["N", -1.79, 0.0, -1.79], ["N", 0.0, 1.79, -1.79], ["N", 1.79, 0.0, 1.79], ["N", 0.0, -1.79, 1.79], ["N", 1.79, -1.79, 0.0], ["N", 0.0, -1.79, -1.79], ["N", 1.79, 0.0, -1.79], ["N", -1.79, 1.79, 0.0], ["N", -1.79, 0.0, 1.79], ["N", 0.0, 1.79, 1.79]]}, "notes": {"on all the methods": ["These values are for this defect alone, spread at random, with no clusters or precipitates. The higher concentrations may be far more than the crystal can dissolve.", "A charged defect comes with free carriers or with other defects that balance its charge, and their own scattering is left out, as is any heat that carriers conduct. For a shallow dopant, the free carriers can scatter more than the dopant does.", "The charge's pull on the ions is included only within the supercell. In 16 tests in r²SCAN, carrying it on to 11 Å by Coulomb's law typically raised the added resistivity by about 10% (from −4 to +21%), so it's probably a little low here, unless other charges screen that pull. The rates at the lowest frequencies typically rose by half, and at most nearly threefold, while some others fell. In 56 more tests it moved the lowest resonance by over 10% in about a tenth, and at most by a factor of two.", "Spin–orbit coupling is left out.", "In r²SCAN, the added resistivity at 1e20 per cm³ changes by 1.5% without the finest mesh of wavevectors, by relaxation times, and by 2.2% if the second neighbours' own force constants come from the strain alone.", "In the small supercell, one k-point leaves a force of up to 0.14 eV/Å in r²SCAN on the structure that was relaxed with several. So the defect feels its periodic images strongly there, and the other methods' differences from r²SCAN are less sure.", "The pure crystal's own force constants and scattering rates were calculated once beforehand, in 86 core-hours, which the runs below leave out.", "VASP prints its BRMIX warning once in a charged cell's first, rough run, since that starts from neutral atoms' density. That one is harmless."]}, "run_times": ["r²SCAN relaxation in VASP, 3 runs (63 atoms): 200 to 275 s each on 32 vCPUs (AMD EPYC).", "r²SCAN relaxation in VASP, 2 runs (63 to 215 atoms): 22 to 825 s each on 16 vCPUs (AMD EPYC).", "r²SCAN force constants in VASP, 2 runs (63 to 215 atoms): 323 to 864 s each on 16 vCPUs (AMD EPYC, Intel Xeon).", "the change in the force constants, and the supercell's stability, 4 runs: 1 to 2 s each on 4 vCPUs (AMD EPYC, Intel Xeon).", "the T-matrix, and the Boltzmann equation in phono3py, 3 runs: 269 to 437 s each on 16 vCPUs (AMD EPYC, Intel Xeon).", "the scattering's phase shifts, for any resonances, 3 runs: 89 to 128 s each on 16 vCPUs (Intel Xeon).", "HSE06 relaxation in VASP (63 atoms): 176 s on 16 vCPUs (AMD EPYC).", "HSE06 force constants in VASP (63 atoms): 262 s on 16 vCPUs (AMD EPYC).", "PBEsol relaxation in VASP (63 atoms): 29 s on 16 vCPUs (Intel Xeon).", "PBEsol force constants in VASP (63 atoms): 77 s on 16 vCPUs (AMD EPYC)."]}